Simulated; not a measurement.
{"formula": "Ba8PdPtAg2", "space_group": "P2/m", "property": "orbital make-up of the electronic states", "method": {"name": "r²SCAN, with Löwdin's projections of the states", "program": "our DFT code", "known_error": "In our tests on 61 crystals, our DFT code and VASP agreed within 0.05 eV on a centre and 1 point on a share nine times in ten, but another choice of orbitals often changes a share by 10 to 60% of itself, and typically moves a centre by 0.1 eV, or by 0.3 for an early metal's d and 0.7 for a metal's p."}, "notes": ["Our DFT code projects the states on free atoms' orbitals, made orthogonal by Löwdin's method, and our own script averages over energy, so counts and shares are approximate.", "A shell's centre is the mean energy of the middle 80% of its filled states, over all its element's atoms, and its marks are the means around their 10% and 90% points. Its count includes its share of the bonds, so a formally empty shell has one too.", "Energies are from the Fermi level, and states are counted down to −12 eV, or −17 for Ba 5p. A shell may have gaps between its marks, so its centre is a mean and needn't be a level. Weight in a distant band can pull a mark far out, and the centre too.", "Densities of states are of both spins, and are converged to about 5%, except beside narrow peaks and in dips. Those at the Fermi level are averaged over about 0.1 eV, so beside a steep edge they take in its tail.", "The rest of the states lies in shells that aren't named, such as most elements' outer s, or in no orbital, as between the atoms. Most metals' empty p shells aren't projected on, so their neighbours' counts and shares take in part of that weight.", "The empty d shell of Ba is projected on for the shares, and not for the counts.", "The d shell of Ba is wide enough to take in part of the neighbours' states, so its weight at the Fermi level can be too high.", "These states are calculated without spin–orbit coupling, which would split Ba 5p and Pt 5d."], "structure": {"cell": {"a": 7.695, "b": 9.561, "c": 7.833, "beta": 90.43}, "sites": [["Ba", "2m", 0.2692, 0, 0.3077], ["Ba", "2n", 0.2668, 0.5, 0.3046], ["Ba", "4o", 0.2096, 0.2534, 0.826], ["Pd", "1a", 0, 0, 0], ["Pt", "1b", 0, 0.5, 0], ["Ag", "2l", 0.5, 0.2509, 0.5]], "relaxed_in": "r²SCAN", "starting_structure": "a calculated one from the Alexandria database"}, "values": {"filled_shells": {"Ba 5p": {"electrons_per_atom": 6.0, "centre_eV": -14.56, "lower_mark_eV": -14.7, "upper_mark_eV": -14.4}, "Pd 4d": {"electrons_per_atom": 9.7, "centre_eV": -2.98, "lower_mark_eV": -3.1, "upper_mark_eV": -2.8}, "Pt 5d": {"electrons_per_atom": 9.5, "centre_eV": -3.12, "lower_mark_eV": -3.3, "upper_mark_eV": -2.9}, "Ag 4d": {"electrons_per_atom": 9.9, "centre_eV": -5.22, "lower_mark_eV": -5.3, "upper_mark_eV": -5.2}}, "states_at_the_fermi_level_per_eV_per_atom": 0.62, "mean_states_per_eV_per_atom_in_ranges_from_the_fermi_level": {"−1.5 to 0 eV": 0.56, "−0.3 to 0 eV": 0.48, "0 to 0.3 eV": 0.86, "0 to 1.5 eV": 1.5}, "shares_at_the_fermi_level_percent": {"Ba 5d": 68, "Pt 5d": 1, "Pd 4d": 1, "the rest": 31}, "states_at_the_fermi_level_per_eV_per_atom_of_its_element": {"Ba 5d": 0.63, "Pd 4d": 0.041, "Pt 5d": 0.044, "Ag 4d": 0.015}}, "ground_state": {"method": "r²SCAN", "program": "our DFT code", "energy_above_hull_meV_per_atom": 30, "magnetic_order": "none"}, "notes_on_the_results": {"notes": ["Within 1.5 eV of the Fermi level the density of states, per eV and atom and averaged over about 0.1 eV, is highest (2.32) at +0.80 eV. Unaveraged, it is under 0.002, as in a gap or a very light band, from about −1.78 to −1.33 eV."]}, "run_times": {"this_property": ["Our DFT code, r²SCAN single point with density of states, 2 runs (12 atoms, 100 k-points, 567-point k-mesh for the density of states): 68 to 74 s each on 16 vCPUs (AMD EPYC).", "Of these, the runs added for the analysis of the shells (methods run: r²SCAN) used 18 vCPU-minutes.", "Of these, the runs added for the analysis of the Fermi level (methods run: r²SCAN) used 20 vCPU-minutes.", "A calculation may also rest on runs that weren't added for it."]}}